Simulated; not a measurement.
{"formula": "NiPdGa", "space_group": "Pnma", "property": "Bader charges", "method": {"name": "r²SCAN, with Bader's analysis of the density", "program": "our DFT code", "known_error": "In our tests on over 100 crystals, our DFT code's and VASP's mean charges of an element differed by 0.01 e in the median, and by about 0.3 e at most, in perchlorates, where our DFT code's match a calculation with all the electrons."}, "notes": ["A Bader charge is not an oxidation state: in a salt it's usually smaller, and in an alloy it also counts how the atoms share the space.", "Our own script averages the atoms' charges, and gives any maximum of the density on a bond between two like atoms of a non-metal or metalloid to those atoms.", "Electrons between the atoms, as in an electride, count as an atom's unless the density has a maximum there."], "structure": {"cell": {"a": 5.482, "b": 3.866, "c": 7.427}, "sites": [["Ni", "4c", 0.1558, 0.25, 0.0635], ["Pd", "4c", 0.0482, 0.25, 0.7078], ["Ga", "4c", 0.2241, 0.25, 0.3891]], "relaxed_in": "r²SCAN", "starting_structure": "a calculated one from the Open Quantum Materials Database"}, "values": {"mean_charges_e": {"Ni": -0.08, "Pd": -0.41, "Ga": 0.49}, "mean_basin_volumes_Å3": {"Ni": 11.8, "Pd": 16.0, "Ga": 11.5}}, "ground_state": {"method": "r²SCAN", "program": "our DFT code", "energy_above_hull_meV_per_atom": 43, "magnetic_order": "none"}, "run_times": {"this_property": ["Our DFT code, r²SCAN single point with Bader charges (12 atoms, 560 k-points): 54 s on 4 vCPUs (AMD EPYC)."]}}